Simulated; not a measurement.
{"formula": "Ag2CdSiSe3S", "space_group": "Cm", "property": "point defect", "of": {"defect": "In on Cd's site"}, "method": {"name": "DD-RSH-CAM supercell at one k-point, with the atoms held where r²SCAN+rVV10 left them after a search in PBEsol, and corrected for its size", "program": "VASP 6.6.1, with our DFT code for the band gap and the permittivities, and pydefect 0.10.1 for the correction", "known_error": "Seventeen donors' levels were 0.19 eV from measured ones on average, but the six deeper than 0.1 eV were 0.4 off and the worst 1.7."}, "notes": ["Charges from +1 to −1 were calculated, in a supercell of 48 atoms whose images lie 10.8 Å apart. There, at one mean-value k-point, away from Γ, VASP relaxed ten defect structures with PBEsol, and then, with r²SCAN+rVV10, the best at each charge that the defect held. A relaxation stops, often at its first step in the second functional, once it is predicted to gain under 4 meV more in the first or 8 meV in the second, and that gain is counted. One that runs out of steps may have up to 50 meV left. The size correction (after Kumagai and Oba) uses a static permittivity of 8.9 to 10.6 by axis.", "VASP then ran DD-RSH-CAM on four of the defect's structures and on the perfect cell, with the atoms held. Those are the states that were stable in r²SCAN or might become so, and the hybrid hasn't tested any other charge. The valence-band top is the perfect cell's highest level, moved by r²SCAN's step from its k-point to the true top, and the gap of 1.9 eV is DD-RSH-CAM's by our DFT code. DD-RSH-CAM's share of exact exchange falls from 100% at short range to 15% at long range, which is the inverse of the crystal's electronic permittivity, and is half way between at 0.4 Å.", "Only the nearest neighbours are listed, so longer bonds may be left out.", "The remaining notes are on the crystal's structure and ground state.", "r²SCAN+rVV10 puts Cu's and Ag's filled d levels too high, so such a compound's gap is typically 0.6 to 1.1 eV too narrow, and can close."], "structure": {"cell": {"a": 8.05, "b": 8.149, "c": 7.134, "beta": 123.69}, "sites": [["Ag", "4b", 0, 0.2303, 0], ["Cd", "2a", 0.5122, 0, 0.4839], ["Si", "2a", 1.0114, 0, 0.4836], ["Se", "2a", 0.6703, 0, 0.2408], ["Se", "4b", 0.1157, 0.2221, 0.7178], ["S", "2a", 0.1257, 0, 0.2758]], "relaxed_in": "r²SCAN+rVV10", "starting_structure": "a calculated one from the Open Quantum Materials Database"}, "values": {"host_band_gap_eV": 1.92, "stable_charges": [1, -1], "transition_levels": [{"charges": "+1/-1", "above_valence_band_eV": 1.62, "below_conduction_band_eV": 0.3}]}, "ground_state": {"method": "r²SCAN+rVV10", "program": "our DFT code", "energy_above_hull_meV_per_atom": 43, "magnetic_order": "none"}, "notes_on_the_results": {"notes": ["As the Fermi level rises through the gap, the defect's charge goes from +1 to −1. (+1/−1) lies 1.62 eV above the valence-band top and 0.30 eV below the conduction-band bottom. It takes more than one electron at once (negative U), and there the charge 0 lies 0.15 eV higher.", "Counting from the valence-band top, the study from r²SCAN+rVV10's energies, in HSE06's gap of 1.5 eV, has (+1/−1) at 1.22 eV. That puts (+1/−1) 0.30 eV below HSE06's conduction-band bottom.", "At a charge of +1, it has 1 S at 2.55 Å and 3 Se at 2.62 Å, where Cd had 1 S at 2.60 Å and 3 Se at 2.66 Å. At a charge of −1, it has 1 S at 2.89 Å, 3 Se at 3.03 Å and 4 Ag at 3.18 to 3.36 Å, where Cd had 1 S at 2.60 Å and 3 Se at 2.66 Å, and lies 1.0 Å off the site, and one Se atom has moved 0.8 Å away from the defect's site."]}, "run_times": {"this_property": ["Our DFT code, r²SCAN DFPT permittivity and Born charges with their ground state (8 atoms, 128 k-points, 432-point k-mesh for the density and further k-points of its own for the field's response): 2.3 min on 16 vCPUs (AMD EPYC).", "Our DFT code, RPA@r²SCAN dielectric matrix at one q-point with its ground state (8 atoms, 4 k-points, 812 empty bands, 150 eV screening cutoff): 22 s on 16 vCPUs (AMD EPYC).", "Our DFT code, DD-RSH-CAM single point (8 atoms, 75 k-points): 84 s on 16 vCPUs (AMD EPYC).", "Our DFT code, DD-RSH-CAM's screened stand-in single point with band energies (8 atoms, 75 k-points, bands at 2 k-points): 2.0 min on 16 vCPUs (AMD EPYC).", "Our DFT code, r²SCAN single point, 2 runs (8 atoms): 14 s (60 k-points) and 16 s (200 k-points) on 4 vCPUs.", "Our DFT code, r²SCAN single point with band energies, 3 runs (8 atoms): from 15 s (128 k-points, bands at 10 k-points) to 46 s (128 k-points, bands at 173 k-points) on 4 vCPUs, summing to 81 s.", "Our DFT code, HSE06 single point with band energies (8 atoms, 75 k-points, bands at 2 k-points): 1.7 min on 16 vCPUs (AMD EPYC).", "Our DFT code, r²SCAN DFPT Γ-point phonons, permittivity and Born charges with their ground state (8 atoms, 128 k-points, 432-point k-mesh for the density and further k-points of its own for the field's response): 2.0 min on 16 vCPUs (AMD EPYC).", "pydefect, finite-size charge corrections, 14 runs: 2 to 3 s each on 4 vCPUs (AMD EPYC), summing to 39 s.", "Its runs, timed or not, include those on the perfect crystal, and the semilocal search for the defect's structures."]}}